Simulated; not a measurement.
{"formula": "VCoB3", "space_group": "Cmcm", "property": "relaxed structure and formation energy", "method": {"name": "r²SCAN", "program": "dft", "known_error": "On alloys and other crystals with few anions or none in our tests, it missed measured formation enthalpies by 0.05 eV per atom and volumes by 1.5% on average."}, "notes": ["A learned potential took the relaxation's first steps, and DFT finished it. No distortion of lower symmetry was looked for, except any that an order of spins or orbitals brings, so the crystal may be unstable against one.", "The hull is built from a list of measured and predicted phases of these elements, in the same method. Most of those were relaxed by a learned potential and then loosely by DFT, which in a few left the potential's cell as it was.", "In our tests the cohesive energies of 22 transition metals missed by 0.4 eV per atom on average, and a compound carries its elements' errors in proportion.", "The states at the Fermi level are averaged over about 0.1 eV.", "A label such as B1 counts that element's sites, in the structure's order.", "The formation energy is relative to bcc V, ferromagnetic fcc Co (lower in r²SCAN than its usual form) and α-rhombohedral B.", "Our list of phases has no other structure of this formula, so none was compared.", "r²SCAN puts the magnetic metals Cr, Fe and Co too low in energy beside many of their compounds, so one that has been made can seem unstable, most of all where that element is among its competing phases. In our tests, the formation energies of CoSb, Co₂P, Zr₂Co, HfCo₂, FeGe, FeSi and Cr₃Si lay about 0.1 to 0.2 eV per atom above measured ones, but those of Pt's alloys with Cr or Fe (CrPt₃, FePt, FePt₃ and Fe₃Pt) lay about as far below."], "values": {"formation_energy_eV_per_atom": -0.598, "energy_above_hull_meV_per_atom": 0, "cohesive_energy_eV_per_atom": 6.19, "band_gap_eV": 0.0, "states_at_fermi_level_per_eV_per_atom": 0.34, "unenhanced_sommerfeld_coefficient_mJ_per_K2_per_mol_of_atoms": 0.8, "density_g_per_cm3": 6.14, "volume_Å3_per_atom": 7.7, "magnetic_order": "none", "dimensions_of_bonding": 3, "is_polar": false, "nearest_neighbours_Å": {"B–B": 1.72, "Co–B": 2.02, "V–B": 2.27}, "neighbours": {"V": "12 B at 2.27 to 2.36 Å, 2 Co at 2.69 Å and 6 V (2 at 2.97 and 4 at 2.99 Å)", "Co": "7 B (1 at 2.02, 2 at 2.03 and 4 at 2.15 Å), 4 Co at 2.64 Å and 2 V at 2.69 Å", "B1": "3 B (1 at 1.73 and 2 at 1.76 Å), 2 Co at 2.03 Å and 4 V at 2.28 Å", "B2": "3 B (2 at 1.72 and 1 at 1.73 Å) and 6 V (4 at 2.27 and 2 at 2.29 Å)", "B3": "2 B at 1.76 Å (115° apart), 5 Co (1 at 2.02 and 4 at 2.15 Å) and 2 V at 2.36 Å"}, "lowest_mixture_of_other_formulas": [{"formula": "V2CoB5", "space_group": "Cmcm", "share_of_atoms": 0.533, "formation_energy_eV_per_atom": -0.665, "structure_is_from": "our own calculations"}, {"formula": "VCo2B4", "space_group": "Immm", "share_of_atoms": 0.467, "formation_energy_eV_per_atom": -0.513, "structure_is_from": "Alexandria"}], "energy_above_that_mixture_meV_per_atom": -4}, "measured": ["Measured: volume 7.95 Å³/atom (diffraction)."], "structure": {"cell": {"a": 2.989, "b": 17.372, "c": 2.965}, "sites": [["V", "4c", 0, 0.0747, 0.25], ["Co", "4c", 0, 0.7959, 0.25], ["B", "4c", 0, 0.3751, 0.25], ["B", "4c", 0, 0.475, 0.25], ["B", "4c", 0, 0.6796, 0.25]], "relaxed_in": "r²SCAN", "before_relaxation": {"source": "a calculated one from the Materials Project", "space_group": "Cmcm", "cell": {"a": 2.993, "b": 17.391, "c": 2.966}, "sites": [["V", "4c", 0, 0.0746, 0.25], ["Co", "4c", 0, 0.7959, 0.25], ["B", "4c", 0, 0.3751, 0.25], ["B", "4c", 0, 0.4749, 0.25], ["B", "4c", 0, 0.6797, 0.25]]}}, "notes_on_the_results": {"notes": ["The relaxed crystal is itself among the listed phases, one from the Materials Project, and the Materials Project or the COD lists a sample in its space group.", "No lower state came from starting with parallel or opposed spins."]}, "run_times": {"relaxation_and_ground_state": ["r²SCAN single point, 10 runs (10 atoms): from 5 s (384 k-points, light settings) to 93 s (384 k-points, spin-polarised, light settings) on 4 vCPUs (AMD EPYC), summing to 4.8 min.", "r²SCAN single point, 8 runs (20 atoms, spin-polarised, light settings): from 11 s (196 k-points) to 44 s (240 k-points) on 16 vCPUs, summing to 2.8 min.", "r²SCAN relaxation (10 atoms, 560 k-points, 5 steps): 22 s on 16 vCPUs (Intel Xeon).", "r²SCAN single point with band energies (10 atoms, 640 k-points, bands at 490 k-points): 6 s on 16 vCPUs (AMD EPYC).", "Together these used 71 vCPU-minutes."]}}